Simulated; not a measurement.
{"material": "amorphous Hf₀.₇Al₀.₃O₁.₈₅ on Si", "family": "amorphous insulators on silicon, germanium and other cubic channels", "design": {"channel": "Si", "host": "Hf", "guest": "Al", "share": 0.3, "nitrogen": 0}, "what": "one periodic stack of amorphous Hf₀.₇Al₀.₃O₁.₈₅ and Si(001), with two interfaces", "formula": "Al12Hf28O90Si88", "method": "A stack is periodic, with two abrupt interfaces on Si(001), and has no native oxide, interlayer, hydrogen or fixed charge. The insulator has just enough extra anions to take the electrons of the faces' cut bonds. The insulator was melted and quenched between the faces by the learned potential PET-MAD, with every mass set to 25 u, under restraints that keep the channel whole, its back bonds free of anions, the anions apart and the film unpolarised. Then r²SCAN relaxed it for up to about eight steps at one k-point, with the channel's inner planes held, and lined up the two sides by the potentials at their atoms. The insulator's edges are medians over 6 cells of the glass alone, which PET-MAD quenched and r²SCAN relaxed. They are from PBE0 with 1/ε∞ of exact exchange, in one snapshot of PET-MAD's zero-point and 300 K vibrations. The channel's edges are HSE06's at r²SCAN's lattice, with the valence edge raised as spin–orbit coupling raises r²SCAN's. The code is our DFT code, but for the channel's lattice and spin–orbit shift and the glass's ε∞, which are VASP's.", "check_against_measurements": {"summary": "This method failed its check, against internal photoemission from one group on 12 channels and photoemission from seven groups on silicon. Between channels, a change in the insulator's conduction edge over the channel's valence edge was 0.68 eV off (root mean square), where 0.5 was allowed and predicting no change gives 0.70. A change of insulator was 0.69 eV off for electrons, against 0.64, and 0.87 for holes, against 0.92. Without silica, both were about twice as far off as predicting no change. Against internal photoemission, the conduction edges of insulators other than silica lay 0.5 eV too low on silicon, on average, and 0.5 eV too high on germanium. Barriers for holes were 0.7 eV too high on average, and Al₂O₃'s and HfO₂'s on silicon 0.9 to 2.3 eV too high. Nine of the alloy channels weren't compared, SiGe among them. The channel's gap, which the barrier for electrons subtracts, is unchecked, as are the density, the permittivity and the bonds.", "properties": {}}, "caveats": ["The potential feels no long-range field, and it sets where the ions near the interface end up, and so the interface's dipole. Melting eight pairs again in r²SCAN moved their mean barriers by up to 0.7 eV, and the standard errors leave that out.", "A stack has a gap if r²SCAN gives it over 0.3 eV at its one k-point. The others are averaged in, and the mean is unsound if they are the majority.", "By our own rule, a cell is partly crystallised if its cations' strongest Bragg peak is over half a perfect crystal's. Glassy ones have 0.15 to 0.4 of it, and some lie between.", "The hybrid's gaps of these glasses can miss those of real films by about 2 eV either way. Silica's is 9.9 eV against a measured 8.9 (Afanas'ev and Stesmans, 2000)."], "against_photoemission": "This very pair wasn't compared. In the check's Al₂Hf₂O₇ on Si, the insulator's conduction edge over the channel's valence edge is 0.76 eV below one group's measured value, and the barrier for holes is 1.77 eV above one group's measured value. This design may miss by another amount.", "this_stack": {"electron_barrier_ev": 1.153, "hole_barrier_ev": 4.107, "r2scan_gap_at_one_k_point_ev": 1.189}, "mean_of_all_stacks": {"electron_barrier_ev": 1.523, "hole_barrier_ev": 3.738, "percent_with_a_gap": 100.0}, "partly_crystallised": false, "strongest_bragg_peak_of_the_cations": 0.287, "mean_atom_of_the_channel_faces": {"bonds_to_insulator_anions": 2.062, "bonds_to_insulator_cations": 0.0, "bonds_along_the_face": 0.0, "share_with_under_four_bonds": 0.0}, "largest_force_left_ev_angstrom": 0.053, "quench_ps": 13.8, "structure_from_learned_potential": {"lattice_angstrom": [[10.88, 0.0, 0.0], [0.0, 10.88, 0.0], [0.0, 0.0, 29.268]], "sites_fractional": [["Si", 0.9722, 0.975, 0.4652], ["Si", 0.2643, 0.2821, 0.4732], ["Si", 0.98, 0.4829, 0.4676], ["Si", 0.2663, 0.7745, 0.4677], ["Si", 0.479, 0.974, 0.4665], ["Si", 0.7744, 0.2763, 0.4666], ["Si", 0.4809, 0.488, 0.4706], ["Si", 0.76, 0.7722, 0.457], ["Si", 0.1236, 0.3765, 0.4212], ["Si", 0.3694, 0.1284, 0.4257], ["Si", 0.1224, 0.875, 0.42], ["Si", 0.3748, 0.6284, 0.4221], ["Si", 0.6251, 0.3808, 0.4223], ["Si", 0.8762, 0.1292, 0.4199], ["Si", 0.6165, 0.8788, 0.4139], ["Si", 0.8765, 0.6243, 0.4185], ["Si", 0.0031, 0.2502, 0.3728], ["Si", 0.2498, 0.0039, 0.3746], ["Si", 0.0021, 0.7482, 0.3721], ["Si", 0.249, 0.5025, 0.374], ["Si", 0.4995, 0.2492, 0.3756], ["Si", 0.7496, 0.0054, 0.3717], ["Si", 0.4963, 0.7463, 0.3711], ["Si", 0.7484, 0.5007, 0.3727], ["Si", 0.125, 0.125, 0.3253], ["Si", 0.375, 0.375, 0.3253], ["Si", 0.125, 0.625, 0.3253], ["Si", 0.375, 0.875, 0.3253], ["Si", 0.625, 0.125, 0.3253], ["Si", 0.875, 0.375, 0.3253], ["Si", 0.625, 0.625, 0.3253], ["Si", 0.875, 0.875, 0.3253], ["Si", 0.0, 0.0, 0.2788], ["Si", 0.25, 0.25, 0.2788], ["Si", 0.0, 0.5, 0.2788], ["Si", 0.25, 0.75, 0.2788], ["Si", 0.5, 0.0, 0.2788], ["Si", 0.75, 0.25, 0.2788], ["Si", 0.5, 0.5, 0.2788], ["Si", 0.75, 0.75, 0.2788], ["Si", 0.125, 0.375, 0.2323], ["Si", 0.375, 0.125, 0.2323], ["Si", 0.125, 0.875, 0.2323], ["Si", 0.375, 0.625, 0.2323], ["Si", 0.625, 0.375, 0.2323], ["Si", 0.875, 0.125, 0.2323], ["Si", 0.625, 0.875, 0.2323], ["Si", 0.875, 0.625, 0.2323], ["Si", 0.0, 0.25, 0.1859], ["Si", 0.25, 0.0, 0.1859], ["Si", 0.0, 0.75, 0.1859], ["Si", 0.25, 0.5, 0.1859], ["Si", 0.5, 0.25, 0.1859], ["Si", 0.75, 0.0, 0.1859], ["Si", 0.5, 0.75, 0.1859], ["Si", 0.75, 0.5, 0.1859], ["Si", 0.125, 0.125, 0.1394], ["Si", 0.375, 0.375, 0.1394], ["Si", 0.125, 0.625, 0.1394], ["Si", 0.375, 0.875, 0.1394], ["Si", 0.625, 0.125, 0.1394], ["Si", 0.875, 0.375, 0.1394], ["Si", 0.625, 0.625, 0.1394], ["Si", 0.875, 0.875, 0.1394], ["Si", 0.003, 0.9961, 0.0917], ["Si", 0.2489, 0.2521, 0.0934], ["Si", 0.005, 0.4955, 0.0914], ["Si", 0.2565, 0.7422, 0.0912], ["Si", 0.505, 0.9968, 0.0914], ["Si", 0.7593, 0.2416, 0.0916], ["Si", 0.4979, 0.5002, 0.0935], ["Si", 0.7424, 0.7582, 0.0943], ["Si", 0.1292, 0.3676, 0.041], ["Si", 0.3823, 0.1317, 0.0498], ["Si", 0.1311, 0.869, 0.0456], ["Si", 0.3671, 0.6049, 0.0425], ["Si", 0.6325, 0.3751, 0.0516], ["Si", 0.8769, 0.1098, 0.0408], ["Si", 0.6224, 0.8714, 0.0401], ["Si", 0.8722, 0.6317, 0.0539], ["Si", 0.0287, 0.2094, 0.9969], ["Si", 0.2497, 0.0154, 0.0049], ["Si", 0.9788, 0.7579, 0.0047], ["Si", 0.2794, 0.4317, 0.9845], ["Si", 0.5067, 0.2628, 0.0036], ["Si", 0.7759, 0.9626, 0.989], ["Si", 0.5126, 0.715, 0.9982], ["Si", 0.7314, 0.5273, 0.0093], ["Al", 0.7636, 0.8722, 0.6712], ["O", 0.0156, 0.0002, 0.5174], ["Hf", 0.4042, 0.7085, 0.7859], ["O", 0.6289, 0.6218, 0.9875], ["Al", 0.5096, 0.5081, 0.5786], ["O", 0.1171, 0.5919, 0.8753], ["O", 0.4329, 0.3746, 0.7799], ["O", 0.5156, 0.5383, 0.5209], ["O", 0.0561, 0.4449, 0.7958], ["O", 0.6751, 0.5248, 0.6826], ["O", 0.8555, 0.0949, 0.5858], ["Hf", 0.8168, 0.6182, 0.7224], ["O", 0.5068, 0.5889, 0.8228], ["Hf", 0.8993, 0.123, 0.6534], ["O", 0.5984, 0.2432, 0.8386], ["O", 0.8976, 0.145, 0.7245], ["O", 0.7918, 0.71, 0.6598], ["O", 0.7914, 0.5619, 0.8549], ["Hf", 0.3206, 0.8113, 0.5748], ["O", 0.9847, 0.0085, 0.879], ["O", 0.0307, 0.6653, 0.9666], ["Hf", 0.5685, 0.4438, 0.7396], ["O", 0.4909, 0.7855, 0.5661], ["O", 0.6854, 0.7882, 0.8386], ["Hf", 0.9708, 0.5792, 0.8351], ["O", 0.8827, 0.2356, 0.8129], ["Al", 0.6632, 0.6284, 0.8281], ["O", 0.4587, 0.7611, 0.949], ["O", 0.2493, 0.0215, 0.7034], ["O", 0.261, 0.6626, 0.6081], ["O", 0.576, 0.1841, 0.9643], ["O", 0.7271, 0.0461, 0.8457], ["O", 0.6544, 0.0802, 0.7654], ["O", 0.2816, 0.2313, 0.6252], ["O", 0.3415, 0.7935, 0.8405], ["O", 0.734, 0.0304, 0.6719], ["O", 0.9193, 0.7277, 0.5599], ["O", 0.2147, 0.2643, 0.5253], ["O", 0.3762, 0.3814, 0.4775], ["Al", 0.6449, 0.7678, 0.5521], ["O", 0.92, 0.9201, 0.6439], ["O", 0.1463, 0.2602, 0.7517], ["O", 0.0092, 0.6428, 0.6282], ["O", 0.5126, 0.9811, 0.8873], ["Hf", 0.607, 0.1297, 0.8993], ["O", 0.3, 0.7649, 0.7135], ["O", 0.8717, 0.9191, 0.8032], ["O", 0.593, 0.4499, 0.8923], ["O", 0.1156, 0.8583, 0.5907], ["Hf", 0.828, 0.9027, 0.8741], ["O", 0.1378, 0.5876, 0.699], ["O", 0.2441, 0.6088, 0.7778], ["Hf", 0.1195, 0.8764, 0.8568], ["O", 0.5584, 0.0086, 0.511], ["O", 0.8838, 0.8568, 0.9798], ["O", 0.7667, 0.2619, 0.6587], ["O", 0.6994, 0.3075, 0.7561], ["Hf", 0.933, 0.9162, 0.5702], ["O", 0.3246, 0.8999, 0.635], ["O", 0.2845, 0.4057, 0.6984], ["O", 0.2254, 0.3186, 0.9453], ["O", 0.6824, 0.6448, 0.5915], ["Hf", 0.1971, 0.1961, 0.6857], ["Al", 0.8496, 0.6416, 0.6062], ["Al", 0.2369, 0.3359, 0.5776], ["Al", 0.1549, 0.7148, 0.7408], ["O", 0.1311, 0.2253, 0.8728], ["O", 0.0466, 0.8194, 0.712], ["O", 0.8581, 0.8776, 0.4757], ["Hf", 0.4265, 0.9198, 0.6931], ["O", 0.3264, 0.9986, 0.9557], ["O", 0.4759, 0.5889, 0.6326], ["Hf", 0.3808, 0.8694, 0.9029], ["O", 0.366, 0.8808, 0.4868], ["O", 0.2436, 0.533, 0.9431], ["O", 0.218, 0.7302, 0.5197], ["O", 0.4883, 0.089, 0.6884], ["O", 0.246, 0.0066, 0.8707], ["O", 0.1443, 0.1103, 0.9813], ["O", 0.5875, 0.8206, 0.6679], ["O", 0.7364, 0.8974, 0.5684], ["Hf", 0.4691, 0.2705, 0.626], ["Al", 0.1497, 0.66, 0.9294], ["O", 0.5116, 0.8521, 0.7593], ["O", 0.5381, 0.3217, 0.6877], ["Hf", 0.0958, 0.6388, 0.5664], ["Al", 0.7275, 0.408, 0.6401], ["Hf", 0.96, 0.299, 0.7511], ["O", 0.4548, 0.589, 0.7257], ["O", 0.6921, 0.5798, 0.7694], ["Hf", 0.679, 0.0804, 0.5552], ["O", 0.4198, 0.2261, 0.8921], ["O", 0.2833, 0.4097, 0.8435], ["Al", 0.6151, 0.6653, 0.6483], ["O", 0.1961, 0.8053, 0.9145], ["O", 0.6856, 0.7167, 0.4991], ["Hf", 0.152, 0.4086, 0.8909], ["O", 0.9759, 0.2362, 0.9465], ["O", 0.0429, 0.5382, 0.5134], ["O", 0.5542, 0.137, 0.5977], ["O", 0.4193, 0.3753, 0.9836], ["Hf", 0.1306, 0.909, 0.6589], ["O", 0.3854, 0.3993, 0.5837], ["O", 0.1111, 0.82, 0.7916], ["O", 0.9121, 0.4628, 0.7161], ["Hf", 0.6847, 0.9094, 0.784], ["Hf", 0.7702, 0.424, 0.9042], ["Hf", 0.2399, 0.4199, 0.7721], ["Hf", 0.9474, 0.1956, 0.8798], ["Hf", 0.6515, 0.1699, 0.7049], ["O", 0.0324, 0.2897, 0.6731], ["Hf", 0.2663, 0.1478, 0.9141], ["O", 0.861, 0.4792, 0.621], ["O", 0.96, 0.4101, 0.8802], ["O", 0.8765, 0.3799, 0.4822], ["Hf", 0.3235, 0.584, 0.6755], ["O", 0.0852, 0.082, 0.6472], ["O", 0.9366, 0.6682, 0.7735], ["Al", 0.7219, 0.1915, 0.8044], ["O", 0.7445, 0.9907, 0.9338], ["O", 0.1331, 0.45, 0.5978], ["O", 0.6073, 0.392, 0.6017], ["O", 0.804, 0.468, 0.9661], ["Al", 0.9558, 0.8344, 0.7636], ["O", 0.7718, 0.2424, 0.8998], ["O", 0.7215, 0.2117, 0.512], ["O", 0.7905, 0.8281, 0.7322], ["Hf", 0.4713, 0.373, 0.8511], ["O", 0.9572, 0.7671, 0.8675], ["Hf", 0.033, 0.475, 0.6567]]}, "structure_after_r2scan": {"lattice_angstrom": [[10.88, 0.0, 0.0], [0.0, 10.88, 0.0], [0.0, 0.0, 29.268]], "sites_fractional": [["Si", 0.9724, 0.9773, 0.4636], ["Si", 0.2664, 0.2821, 0.472], ["Si", 0.9814, 0.4832, 0.4661], ["Si", 0.2669, 0.7772, 0.4663], ["Si", 0.4806, 0.9742, 0.465], ["Si", 0.7752, 0.2789, 0.4651], ["Si", 0.4802, 0.4899, 0.4694], ["Si", 0.7609, 0.7739, 0.456], ["Si", 0.1251, 0.3765, 0.4209], ["Si", 0.371, 0.1292, 0.4255], ["Si", 0.1221, 0.8766, 0.4193], ["Si", 0.3746, 0.6299, 0.4217], ["Si", 0.625, 0.3829, 0.4221], ["Si", 0.8761, 0.131, 0.4193], ["Si", 0.6173, 0.879, 0.413], ["Si", 0.8772, 0.6254, 0.4185], ["Si", 0.0037, 0.251, 0.3722], ["Si", 0.2513, 0.0043, 0.374], ["Si", 0.002, 0.7485, 0.3717], ["Si", 0.2496, 0.5026, 0.3735], ["Si", 0.5003, 0.2505, 0.3752], ["Si", 0.7505, 0.006, 0.3712], ["Si", 0.4967, 0.7467, 0.3705], ["Si", 0.7492, 0.5015, 0.3724], ["Si", 0.125, 0.125, 0.3253], ["Si", 0.375, 0.375, 0.3253], ["Si", 0.125, 0.625, 0.3253], ["Si", 0.375, 0.875, 0.3253], ["Si", 0.625, 0.125, 0.3253], ["Si", 0.875, 0.375, 0.3253], ["Si", 0.625, 0.625, 0.3253], ["Si", 0.875, 0.875, 0.3253], ["Si", 0.0, 0.0, 0.2788], ["Si", 0.25, 0.25, 0.2788], ["Si", 0.0, 0.5, 0.2788], ["Si", 0.25, 0.75, 0.2788], ["Si", 0.5, 0.0, 0.2788], ["Si", 0.75, 0.25, 0.2788], ["Si", 0.5, 0.5, 0.2788], ["Si", 0.75, 0.75, 0.2788], ["Si", 0.125, 0.375, 0.2323], ["Si", 0.375, 0.125, 0.2323], ["Si", 0.125, 0.875, 0.2323], ["Si", 0.375, 0.625, 0.2323], ["Si", 0.625, 0.375, 0.2323], ["Si", 0.875, 0.125, 0.2323], ["Si", 0.625, 0.875, 0.2323], ["Si", 0.875, 0.625, 0.2323], ["Si", 0.0, 0.25, 0.1859], ["Si", 0.25, 0.0, 0.1859], ["Si", 0.0, 0.75, 0.1859], ["Si", 0.25, 0.5, 0.1859], ["Si", 0.5, 0.25, 0.1859], ["Si", 0.75, 0.0, 0.1859], ["Si", 0.5, 0.75, 0.1859], ["Si", 0.75, 0.5, 0.1859], ["Si", 0.125, 0.125, 0.1394], ["Si", 0.375, 0.375, 0.1394], ["Si", 0.125, 0.625, 0.1394], ["Si", 0.375, 0.875, 0.1394], ["Si", 0.625, 0.125, 0.1394], ["Si", 0.875, 0.375, 0.1394], ["Si", 0.625, 0.625, 0.1394], ["Si", 0.875, 0.875, 0.1394], ["Si", 0.002, 0.9961, 0.0914], ["Si", 0.2473, 0.2529, 0.093], ["Si", 0.004, 0.496, 0.0913], ["Si", 0.2551, 0.742, 0.0908], ["Si", 0.5044, 0.998, 0.0912], ["Si", 0.758, 0.2424, 0.0916], ["Si", 0.4974, 0.5003, 0.0933], ["Si", 0.7426, 0.7577, 0.0938], ["Si", 0.1252, 0.3679, 0.0404], ["Si", 0.3802, 0.1322, 0.0491], ["Si", 0.1279, 0.8668, 0.0447], ["Si", 0.3662, 0.6056, 0.0415], ["Si", 0.6302, 0.3742, 0.0509], ["Si", 0.8744, 0.11, 0.0403], ["Si", 0.6213, 0.8725, 0.0394], ["Si", 0.8695, 0.6287, 0.0527], ["Si", 0.0247, 0.2107, 0.9966], ["Si", 0.2456, 0.0158, 0.0053], ["Si", 0.9744, 0.7567, 0.0036], ["Si", 0.2775, 0.4415, 0.9874], ["Si", 0.5018, 0.2654, 0.0027], ["Si", 0.7748, 0.9629, 0.9891], ["Si", 0.5114, 0.7168, 0.9985], ["Si", 0.7265, 0.5266, 0.0079], ["Al", 0.7658, 0.8762, 0.6695], ["O", 0.0177, 0.0031, 0.5157], ["Hf", 0.3979, 0.7212, 0.7847], ["O", 0.6249, 0.6215, 0.9857], ["Al", 0.5065, 0.5093, 0.5772], ["O", 0.1189, 0.5961, 0.8743], ["O", 0.4328, 0.3824, 0.7797], ["O", 0.5138, 0.5419, 0.5198], ["O", 0.054, 0.4507, 0.7941], ["O", 0.6749, 0.5298, 0.6806], ["O", 0.8589, 0.0989, 0.5839], ["Hf", 0.815, 0.6233, 0.7214], ["O", 0.5024, 0.6138, 0.8207], ["Hf", 0.9004, 0.1258, 0.6508], ["O", 0.5898, 0.2334, 0.8367], ["O", 0.8864, 0.1574, 0.7221], ["O", 0.7947, 0.7143, 0.6584], ["O", 0.7918, 0.566, 0.8523], ["Hf", 0.3223, 0.8175, 0.5726], ["O", 0.9846, 0.0114, 0.8771], ["O", 0.0244, 0.6658, 0.9644], ["Hf", 0.5657, 0.4495, 0.7376], ["O", 0.4925, 0.7897, 0.5662], ["O", 0.6896, 0.7916, 0.8377], ["Hf", 0.9706, 0.5856, 0.8344], ["O", 0.8818, 0.2382, 0.8113], ["Al", 0.6608, 0.6325, 0.827], ["O", 0.4558, 0.7636, 0.9492], ["O", 0.256, 0.0258, 0.7028], ["O", 0.2628, 0.6681, 0.6064], ["O", 0.5722, 0.1887, 0.9627], ["O", 0.7271, 0.0452, 0.8447], ["O", 0.6606, 0.083, 0.7635], ["O", 0.2823, 0.2321, 0.6246], ["O", 0.3259, 0.8036, 0.8395], ["O", 0.7364, 0.0342, 0.6698], ["O", 0.9224, 0.7302, 0.5581], ["O", 0.2172, 0.2627, 0.5245], ["O", 0.3773, 0.3823, 0.4778], ["Al", 0.6456, 0.7716, 0.5509], ["O", 0.9211, 0.9237, 0.6419], ["O", 0.1447, 0.2641, 0.7509], ["O", 0.0109, 0.6457, 0.6263], ["O", 0.5114, 0.9793, 0.8858], ["Hf", 0.6052, 0.1276, 0.899], ["O", 0.2931, 0.7694, 0.7084], ["O", 0.8724, 0.9232, 0.8015], ["O", 0.5936, 0.4531, 0.8834], ["O", 0.118, 0.8651, 0.5896], ["Hf", 0.8307, 0.9047, 0.8732], ["O", 0.136, 0.5874, 0.6971], ["O", 0.2432, 0.6134, 0.775], ["Hf", 0.1278, 0.8764, 0.8547], ["O", 0.5624, 0.0075, 0.5094], ["O", 0.8805, 0.8559, 0.9781], ["O", 0.7673, 0.2669, 0.6554], ["O", 0.6953, 0.3141, 0.7569], ["Hf", 0.9353, 0.9188, 0.5682], ["O", 0.3279, 0.9065, 0.6328], ["O", 0.2882, 0.4087, 0.6984], ["O", 0.2211, 0.322, 0.9455], ["O", 0.6848, 0.6496, 0.5902], ["Hf", 0.1989, 0.2001, 0.6854], ["Al", 0.8515, 0.646, 0.6045], ["Al", 0.2378, 0.3354, 0.5767], ["Al", 0.1515, 0.7162, 0.7379], ["O", 0.1281, 0.2301, 0.8725], ["O", 0.0438, 0.8224, 0.7098], ["O", 0.8585, 0.88, 0.4752], ["Hf", 0.4293, 0.929, 0.6912], ["O", 0.3232, 0.9994, 0.9559], ["O", 0.4768, 0.5921, 0.6311], ["Hf", 0.3782, 0.8728, 0.9039], ["O", 0.3674, 0.8822, 0.4866], ["O", 0.2391, 0.5363, 0.9436], ["O", 0.2185, 0.7321, 0.5184], ["O", 0.4953, 0.096, 0.6853], ["O", 0.243, 0.0123, 0.8712], ["O", 0.1413, 0.1117, 0.9811], ["O", 0.5895, 0.8252, 0.6664], ["O", 0.7388, 0.9, 0.5675], ["Hf", 0.4711, 0.2711, 0.625], ["Al", 0.1472, 0.6631, 0.929], ["O", 0.5066, 0.8625, 0.7577], ["O", 0.5415, 0.3265, 0.6864], ["Hf", 0.0983, 0.6398, 0.5645], ["Al", 0.7268, 0.4134, 0.638], ["Hf", 0.9586, 0.305, 0.7505], ["O", 0.4539, 0.5971, 0.7238], ["O", 0.6902, 0.5822, 0.7682], ["Hf", 0.6809, 0.0826, 0.5531], ["O", 0.4149, 0.2232, 0.8922], ["O", 0.2792, 0.4111, 0.8427], ["Al", 0.6153, 0.6706, 0.6463], ["O", 0.1934, 0.8084, 0.9146], ["O", 0.6858, 0.7196, 0.4983], ["Hf", 0.1501, 0.4129, 0.8916], ["O", 0.9708, 0.2356, 0.9457], ["O", 0.0458, 0.5382, 0.5121], ["O", 0.5541, 0.1414, 0.5942], ["O", 0.4158, 0.3783, 0.9826], ["Hf", 0.1361, 0.9096, 0.6578], ["O", 0.3843, 0.4008, 0.5836], ["O", 0.112, 0.823, 0.7885], ["O", 0.9093, 0.4666, 0.7145], ["Hf", 0.6856, 0.9131, 0.7836], ["Hf", 0.7693, 0.4271, 0.9012], ["Hf", 0.2379, 0.4249, 0.7718], ["Hf", 0.9465, 0.1964, 0.8792], ["Hf", 0.66, 0.177, 0.704], ["O", 0.0346, 0.2928, 0.6717], ["Hf", 0.2591, 0.1515, 0.9158], ["O", 0.8608, 0.4833, 0.6187], ["O", 0.9587, 0.4155, 0.8798], ["O", 0.8776, 0.3813, 0.4815], ["Hf", 0.3238, 0.5886, 0.6737], ["O", 0.0865, 0.0829, 0.6493], ["O", 0.9365, 0.6714, 0.7718], ["Al", 0.7206, 0.1936, 0.804], ["O", 0.7436, 0.9942, 0.9335], ["O", 0.135, 0.4506, 0.5971], ["O", 0.606, 0.3956, 0.6002], ["O", 0.7951, 0.4673, 0.9636], ["Al", 0.956, 0.8375, 0.7624], ["O", 0.7677, 0.2461, 0.8956], ["O", 0.721, 0.2152, 0.5109], ["O", 0.789, 0.8318, 0.731], ["Hf", 0.4655, 0.3635, 0.8501], ["O", 0.9601, 0.7696, 0.8645], ["Hf", 0.0307, 0.4772, 0.6545]]}, "definitions": "The barrier for holes is the channel's valence edge less the insulator's, and that for electrons is the insulator's conduction edge less the channel's. By our own rule, the glass's valence edge passes over one filled level for every 20 anions, which in oxides usually puts it 0.2 to 0.7 eV under the highest, and with nitrogen can put it further. Its conduction edge passes over up to as many empty levels that are spread over fewer than ten atoms.", "run_times": ["r²SCAN and HSE06 on the channel's crystal in our DFT code (8 atoms): 26 s on 16 vCPUs (Intel Xeon).", "melt, quench and vibrations of the glass with PET-MAD, 6 runs (114 atoms): 2,317 to 2,909 s each on 4 vCPUs (AMD EPYC).", "r²SCAN relaxation of the glass in our DFT code, 6 runs (114 atoms): 196 to 564 s each on 16 vCPUs (AMD EPYC, Intel Xeon).", "levels of the glass in our DFT code, once with HSE06 and twice with dielectric-dependent PBE0, 6 runs (114 atoms): 466 to 752 s each on 16 vCPUs (AMD EPYC).", "melt and quench of the insulator on the channel with PET-MAD, 10 runs (218 atoms): 1,031 to 1,303 s each on 16 vCPUs (AMD EPYC).", "r²SCAN relaxation of the stack in our DFT code, 10 runs (218 atoms): 141 to 292 s each on 16 vCPUs (AMD EPYC, Intel Xeon)."]}